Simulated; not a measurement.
{"formula": "BaNiF5", "space_group": "P2_12_12_1", "property": "dielectric response", "method": {"name": "r²SCAN+U (U = 2.4 eV on Ni) finite displacements for the vibrations and the Born charges, by forces and Berry phases, and HSE06 perturbation theory for the electronic permittivity, at 0 K, in its magnetic order", "program": "dft", "known_error": "In our tests of this method on magnetic insulators in which HSE06 gave a value, most of them with a U, the electronic permittivity was typically 5% from the measured one (12 crystals, whose mean errors reached 10%), and the static one typically 7% (15, many measured at room temperature, whose mean errors reached 21%)."}, "notes": ["Perturbation theory here doesn't take r²SCAN with spin, so the electronic permittivity is HSE06's, on the same structure.", "The indices and the reflectance, at normal incidence, hold well below the gap and above the vibrations, and the polarisability is by Clausius and Mossotti's relation. A single permittivity is a mean over directions, and the single index and the reflectance follow from the mean electronic permittivity. The principal indices are listed lowest first, and the birefringence is their spread.", "Tensors have x along a and y in the plane of a and b, and a Born tensor is that of the atom at its site's listed position, with a row for each direction of the field. An element's sites are numbered in the structure's order.", "The listed frequencies are harmonic, at Γ and transverse, with each degenerate set given once. Stability away from Γ wasn't calculated.", "The static permittivity is for a cell that keeps its shape, so it leaves out any part from a piezoelectric strain.", "The remaining notes are on the crystal's structure and ground state.", "In our tests on five chlorides and bromides, the gap in r²SCAN with a U was up to 1.5 eV too narrow. We have tested no fluoride, whose gap may be several eV too narrow.", "r²SCAN+U can choose the wrong magnetic order, or give one to a crystal that really has none."], "caution": "Some of these results are doubtful; see the notes after them.", "structure": {"cell": {"a": 4.801, "b": 5.72, "c": 13.809}, "sites": [["Ba", "4a", 0.2295, 0.1433, 0.1599], ["Ni", "4a", 0.1562, 0.1313, 0.4166], ["F", "4a", 0.0055, 0.8983, 0.4859], ["F", "4a", 0.0451, 0.8737, -0.0009], ["F", "4a", 0.1402, 0.6343, 0.1645], ["F", "4a", 0.1892, 0.1038, 0.8269], ["F", "4a", 0.208, 0.6298, 0.844]], "relaxed_in": "r²SCAN+U (U = 2.4 eV on Ni)", "starting_structure": "a guess, made by putting other elements into another crystal's structure, and relaxing or resizing it with learned potentials"}, "values": {"static_permittivity": 7.89, "electronic_permittivity": 2.67, "ionic_permittivity": 5.22, "refractive_index": 1.63, "principal_refractive_indices": [1.62, 1.623, 1.655], "birefringence": 0.035, "reflectance_below_the_gap": 0.058, "electronic_polarisability_Å3_per_formula_unit": 8.08, "static_permittivity_tensor": [[8.18, 0, 0], [0, 7.78, 0], [0, 0, 7.69]], "electronic_permittivity_tensor": [[2.63, 0, 0], [0, 2.62, 0], [0, 0, 2.74]], "born_charges_e": [{"site": "Ba", "mean": 2.78, "tensor": [[2.59, -0.1, 0], [-0.1, 2.82, -0.02], [-0.06, 0.04, 2.94]]}, {"site": "Ni", "mean": 2.36, "tensor": [[2.38, -0.23, -0.11], [0.04, 2.23, 0], [0.13, -0.09, 2.49]]}, {"site": "F1", "mean": -0.96, "tensor": [[-0.69, -0.31, 0.1], [-0.3, -1.24, 0.32], [-0.06, 0.14, -0.96]]}, {"site": "F2", "mean": -0.9, "tensor": [[-1.15, -0.04, 0.58], [-0.19, -0.58, 0.14], [0.45, 0.02, -0.96]]}, {"site": "F3", "mean": -0.99, "tensor": [[-1.02, -0.07, -0.27], [0.01, -0.86, 0.12], [-0.46, 0.08, -1.09]]}, {"site": "F4", "mean": -1.29, "tensor": [[-1.24, 0.33, -0.17], [0.37, -1.29, 0.21], [-0.16, 0.25, -1.32]]}, {"site": "F5", "mean": -1.02, "tensor": [[-0.87, -0.17, -0.2], [-0.24, -1.08, -0.25], [-0.29, -0.42, -1.1]]}], "infrared_active_frequencies_cm-1": [56, 62, 72, 87, 88, 96, 109, 113, 113, 118, 119, 120, 129, 131, 134, 139, 146, 148, 172, 180, 183, 190, 191, 195, 229, 232, 239, 256, 258, 263, 275, 278, 285, 292, 296, 299, 316, 321, 322, 325, 340, 341, 350, 352, 354, 391, 399, 400, 407, 409, 409, 512, 519, 527, 587, 589, 592, 609, 614, 637], "permittivity_that_each_adds": [0.0, 0.01, 0.01, 0.94, 0.06, 0.01, 0.2, 0.02, 1.23, 0.01, 0.92, 0.14, 0.05, 0.11, 0.01, 0.12, 0.0, 0.01, 0.2, 0.0, 0.06, 0.08, 0.06, 0.0, 0.02, 0.0, 0.0, 0.0, 0.03, 0.0, 0.02, 0.07, 0.03, 0.0, 0.02, 0.0, 0.0, 0.03, 0.11, 0.0, 0.01, 0.0, 0.01, 0.01, 0.0, 0.05, 0.05, 0.0, 0.06, 0.01, 0.1, 0.03, 0.01, 0.0, 0.05, 0.05, 0.09, 0.05, 0.0, 0.03], "other_optical_frequencies_cm-1": [39, 51, 91, 105, 117, 120, 140, 183, 198, 239, 251, 265, 289, 315, 322, 346, 386, 397, 513, 590, 613], "highest_polar_longitudinal_frequency_cm-1": 656}, "ground_state": {"method": "r²SCAN+U", "program": "dft", "energy_above_hull_meV_per_atom": 0, "magnetic_order": "ferromagnetic"}, "notes_on_the_results": {"notes": ["Of the 5.22 that the ions add to the mean permittivity, 1.23 comes from the vibration at 113 cm⁻¹ (kinetic energy 47% Ba, 36% F and 17% Ni), 0.94 from that at 87 cm⁻¹ (44% F, 44% Ba and 13% Ni) and 0.92 from that at 119 cm⁻¹ (43% F, 40% Ba and 17% Ni). The polar vibrations' mean frequency, weighted by what each adds and taken over inverse squares, is 121 cm⁻¹.", "The lowest optical vibration's kinetic energy is 39% Ba, 36% F and 25% Ni, and the highest one's 59% F and 41% Ni.", "Where the gap without exact exchange is narrow or closed, as it is here, HSE06's electronic permittivity can be far off.", "For comparison, the crystal was relaxed again and calculated wholly in PBEsol, with a U of 6.2 eV on Ni. Its volume there is 0.7% smaller. Its gap on the k-mesh is then 1.32 eV. That gives a mean electronic permittivity of 3.18 and a static one of 9.38, with the lowest vibration at 42 cm⁻¹. That relaxation, and any run in PBEsol with phonons or Berry phases, count in this record's times, but not in its values."]}, "run_times": {"this_property": ["r²SCAN+U finite-difference Γ-point phonons with their ground state (28 atoms, 72 k-points, spin-polarised): 21 min on 16 vCPUs (AMD EPYC).", "r²SCAN+U single point with Berry-phase polarisation, 43 runs (28 atoms, 168 k-points, spin-polarised): 50 s to 2.4 min each on 16 vCPUs, summing to 73 min.", "HSE06 single point (28 atoms, 24 k-points, spin-polarised): 13 min on 16 vCPUs (AMD EPYC).", "HSE06 DFPT permittivity and Born charges with their ground state (28 atoms, 24 k-points, further k-points of its own for the field's response, spin-polarised): 8.7 min on 32 vCPUs (AMD EPYC).", "PBEsol+U single point, 2 runs (28 atoms, 24 k-points, spin-polarised): 24 to 32 s each on 4 vCPUs (AMD EPYC).", "PBEsol+U single point (28 atoms, 100 k-points, spin-polarised): 30 s on 16 vCPUs (AMD EPYC).", "PBEsol+U search for the lowest filling of the orbitals (28 atoms, 8 k-points, spin-polarised, light settings): 74 s on 4 vCPUs (AMD EPYC).", "PBEsol+U relaxation (28 atoms, 24 k-points, spin-polarised, 6 steps): 30 s on 16 vCPUs (AMD EPYC).", "PBEsol+U single point with band energies, 2 runs (28 atoms, 100 k-points, spin-polarised): 36 s (bands at 15 k-points) and 62 s (bands at 78 k-points) on 16 vCPUs (AMD EPYC).", "PBEsol+U DFPT Γ-point phonons, permittivity and Born charges with their ground state (28 atoms, 72 k-points, further k-points of its own for the field's response, spin-polarised): 9.3 min on 16 vCPUs (AMD EPYC).", "Together these used 37 vCPU-hours."]}}